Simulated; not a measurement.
{"formula": "Y6CuAl2", "space_group": "P4_2/mnm", "property": "optical response and colour of a metal", "method": {"name": "r²SCAN", "program": "dft", "known_error": "In our tests on 21 metals, its reflectance near 633 nm missed the measured one by 4 percentage points in the median, but by 19 to 28 in copper, TiN and AuAl₂, and in an earlier test by 38 in VN."}, "notes": ["The spectrum is that of independent particles, without local fields or spin–orbit coupling. The free electrons' damping isn't calculated, but taken as 0.1 eV. The transitions between bands are smeared by 0.1 eV, and their lifetimes, which would smooth peaks and dips, are left out.", "A reflectance is a flat surface's at normal incidence, and the colour is that of its mirror reflection in daylight. They and ε are means over polarisations. The film is free-standing and has that mean ε, and the sunlight is AM1.5G. The sphere is far smaller than the wavelength, and a value for a range is a mean over photon energy.", "The lowest plasmon is taken as the first energy at which ε₁ rises through zero with an ε₂ under 2, or under 5 if that zero is sharp. The strongest peak of energy loss can lie far higher. Over 8 eV ε₁ often grazes zero, so the plasmon can be many eV wide, and another zero could have counted. Its energy hasn't been tested against measurement."], "structure": {"cell": {"a": 9.742, "c": 4.987}, "sites": [["Y", "4f", 0.3837, 0.3837, 0], ["Y", "8i", 0.0281, 0.3028, 0], ["Cu", "2a", 0, 0, 0], ["Al", "4g", 0.293, 0.707, 0]], "relaxed_in": "r²SCAN", "starting_structure": "a calculated one from the Alexandria database"}, "values": {"unscreened_plasma_energy_of_free_electrons_eV": 1.89, "least_unscreened_plasma_energy_over_polarisations_eV": 1.44, "polarisation_of_plasmon_and_onset": "across c", "lowest_plasmon_eV": 12.51, "interband_onset_eV": null, "reflectance_percent": {"450 nm": 49, "550 nm": 53, "633 nm": 54, "650 nm": 54}, "permittivity_at_633_nm": {"ε1": -2.2, "ε2": 17}, "interband_ε2": {"0.5 eV": 77, "0.75 eV": 50, "1 eV": 37, "1.25 eV": 26, "1.5 eV": 20, "2 eV": 17, "3 eV": 9.1, "5 eV": 5.3}, "plasmonic_quality_−ε1/ε2_at_633_nm": 0.13, "colour_CIELAB": {"L*": 78, "a*": -1, "b*": 4, "C*": 4}, "sunlight_absorbed_by_an_opaque_piece_percent": 43, "daylight_through_a_10_nm_film_percent": 30, "width_of_hyperbolic_range_eV": 0.0, "absorption_of_a_small_sphere_in_water_um2_per_um3": {"400 to 700 nm": 22, "700 to 1350 nm": 6.2}, "mean_interband_ε2_from_800_to_2500_nm": 40}, "ground_state": {"method": "r²SCAN", "program": "dft", "energy_above_hull_meV_per_atom": 45, "magnetic_order": "none"}, "notes_on_the_results": {"notes": ["The free electrons' plasma energy is 1.89 eV (2.1 across c and 1.4 along c). The plasmon is given for light polarised across c, where the crystal conducts best. That polarisation's ε₁ first rises through zero at 0.28 eV, but with an ε₂ of 113 that is too damped to count as a plasmon. The lowest zero that is sharp, or has little loss, is the plasmon at 12.51 eV.", "For light polarised across c, the ε₂ of the transitions between bands is already over 1 at 0.3 eV, the lowest energy that is looked at, so no onset is given. A clear window, in which it stays under 1 just above the plasmon, is looked for only where the plasmon lies under 5 eV.", "At 633 nm, depending on the polarisation, it reflects 52% across c and 57% along c, a contrast of 4 points by the unrounded values.", "The absorption of a small sphere of it in water has no strong, clear peak between 0.5 and 5 eV, but rises to 91 μm² per μm³ by 5 eV. The sphere's plasmon needs ε₁ near −3.5 and a small ε₂.", "From 1.31 eV to 1.87 eV, ε₁ is negative for one polarisation and positive for another, and that is the widest of several such stretches. But to count as hyperbolic it has to be larger in size than ε₂ in both, and no such range is 0.05 eV wide. Within that stretch it comes nearest at 1.68 eV, where ε is −4.7 + 17i across c and 3.8 + 20i along c."]}, "run_times": {"this_property": ["r²SCAN single point with independent-particle optics (18 atoms, 160 k-points, 80-point k-mesh for the optics, 282 bands, k·p interpolation between the k-points): 3.0 min on 4 vCPUs (AMD EPYC)."]}}